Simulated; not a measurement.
{"formula": "TbNiIn2", "space_group": "Cmcm", "property": "Bader charges", "method": {"name": "r²SCAN, with Bader's analysis of the density", "program": "our DFT code", "known_error": "In our tests on ten compounds of lanthanides with 4f in the core, our DFT code's charge on the lanthanide was 0.03 to 0.08 e higher than VASP's, and no other element's differed by more."}, "notes": ["A Bader charge is not an oxidation state: in a salt it's usually smaller, and in an alloy it also counts how the atoms share the space.", "Our own script averages the atoms' charges, and gives any maximum of the density on a bond between two like atoms of a non-metal or metalloid to those atoms.", "Electrons between the atoms, as in an electride, count as an atom's unless the density has a maximum there.", "The remaining notes are on the crystal's structure and ground state.", "Tb is calculated as trivalent, with its 4f electrons held in the core, so their moment and levels are left out. Its PAW file is pslibrary's, regenerated with an added f projector that was set by agreement with VASP."], "structure": {"cell": {"a": 4.318, "b": 10.453, "c": 7.305}, "sites": [["Tb", "4c", 0, 0.0677, 0.25], ["Ni", "4c", 0, 0.7874, 0.25], ["In", "8f", 0, 0.3555, 0.0497]], "relaxed_in": "r²SCAN", "starting_structure": "a calculated one from the Materials Project"}, "values": {"mean_charges_e": {"Tb": 1.48, "Ni": -0.86, "In": -0.31}, "mean_basin_volumes_Å3": {"Tb": 18.4, "Ni": 17.6, "In": 23.2}}, "ground_state": {"method": "r²SCAN", "program": "our DFT code", "energy_above_hull_meV_per_atom": 0, "magnetic_order_without_4f_moments": "none"}, "run_times": {"this_property": ["Our DFT code, r²SCAN single point with Bader charges (8 atoms, 540 k-points): 38 s on 4 vCPUs (AMD EPYC)."]}}